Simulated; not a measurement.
{"material": "amorphous Y₀.₈Al₀.₂O₁.₅ on Si", "family": "amorphous insulators on silicon, germanium and other cubic channels", "design": {"channel": "Si", "host": "Y", "guest": "Al", "share": 0.2, "nitrogen": 0}, "what": "one cell of amorphous Y₀.₈Al₀.₂O₁.₅", "formula": "Al8Y32O60", "method": "Quenched from the melt with the learned potential PET-MAD, which also gave the vibrations, and relaxed with its cell in r²SCAN (our DFT code). The gap with vibrations is from one snapshot, so its difference from the gap at rest is noisy. A gap is at Γ. It passes over one filled level for every 20 anions, and up to as many empty ones that are spread over fewer than ten atoms. The optical permittivity is from r²SCAN in VASP.", "check_against_measurements": {"summary": "This method failed its check, against internal photoemission from one group on 12 channels and photoemission from seven groups on silicon. Between channels, a change in the insulator's conduction edge over the channel's valence edge was 0.68 eV off (root mean square), where 0.5 was allowed and predicting no change gives 0.70. A change of insulator was 0.69 eV off for electrons, against 0.64, and 0.87 for holes, against 0.92. Without silica, both were about twice as far off as predicting no change. Against internal photoemission, the conduction edges of insulators other than silica lay 0.5 eV too low on silicon, on average, and 0.5 eV too high on germanium. Barriers for holes were 0.7 eV too high on average, and Al₂O₃'s and HfO₂'s on silicon 0.9 to 2.3 eV too high. Nine of the alloy channels weren't compared, SiGe among them. The channel's gap, which the barrier for electrons subtracts, is unchecked, as are the density, the permittivity and the bonds.", "properties": {}}, "caveats": ["By our own rule, a cell is partly crystallised if its cations' strongest Bragg peak is over half a perfect crystal's. Glassy ones have 0.15 to 0.4 of it, and some lie between.", "The hybrid's gaps of these glasses can miss those of real films by about 2 eV either way. Silica's is 9.9 eV against a measured 8.9 (Afanas'ev and Stesmans, 2000)."], "quench_ps": 13.8, "partly_crystallised": false, "density_g_cm3": 4.629, "optical_permittivity_zz": 3.593, "gap_ev": {"r2scan": 4.127, "hse06": 5.117, "dielectric_dependent_pbe0": 6.109, "dielectric_dependent_pbe0_with_vibrations": 6.064}, "cations": {"Al": {"anions_around": 4.0, "median_bond_angstrom": 1.76}, "Y": {"anions_around": 6.312, "median_bond_angstrom": 2.29}}, "largest_force_left_ev_angstrom": 0.027, "structure_from_learned_potential": {"lattice_angstrom": [[11.407, 0.0, 0.0], [0.0, 11.407, 0.0], [0.0, 0.0, 11.407]], "sites_fractional": [["O", 0.0097, 0.6601, 0.9892], ["Y", 0.4763, 0.4828, 0.5754], ["O", 0.1444, 0.6335, 0.7128], ["O", 0.1705, 0.8571, 0.924], ["Y", 0.8015, 0.7656, 0.5905], ["Y", 0.3648, 0.2765, 0.3264], ["O", 0.4901, 0.9415, 0.5919], ["Y", 0.0016, 0.5586, 0.5994], ["O", 0.5872, 0.1596, 0.7082], ["O", 0.6067, 0.289, 0.9209], ["Y", 0.2152, 0.0163, 0.8154], ["O", 0.567, 0.412, 0.1249], ["Y", 0.4301, 0.2372, 0.7972], ["O", 0.4887, 0.6418, 0.0462], ["O", 0.9692, 0.0206, 0.4096], ["Al", 0.5505, 0.7077, 0.779], ["Y", 0.9284, 0.0348, 0.6066], ["Y", 0.3106, 0.9663, 0.2426], ["O", 0.0782, 0.51, 0.1746], ["Y", 0.6222, 0.214, 0.5293], ["O", 0.4445, 0.6558, 0.4795], ["O", 0.7483, 0.0476, 0.8708], ["Y", 0.9454, 0.3636, 0.0959], ["Al", 0.3029, 0.1801, 0.0168], ["O", 0.907, 0.846, 0.8946], ["O", 0.9873, 0.8456, 0.5877], ["O", 0.6812, 0.5447, 0.2738], ["O", 0.5386, 0.8323, 0.8771], ["O", 0.6497, 0.4012, 0.5262], ["Y", 0.5416, 0.2219, 0.0903], ["Y", 0.6111, 0.963, 0.7393], ["O", 0.4707, 0.9823, 0.3594], ["Al", 0.1128, 0.5527, 0.0283], ["O", 0.8524, 0.6224, 0.4589], ["O", 0.0803, 0.4209, 0.957], ["O", 0.3864, 0.3061, 0.9872], ["O", 0.2565, 0.1147, 0.3907], ["O", 0.7025, 0.0892, 0.4011], ["O", 0.7457, 0.8448, 0.4056], ["Y", 0.7771, 0.7114, 0.2717], ["Y", 0.7864, 0.4482, 0.4079], ["Y", 0.8207, 0.6564, 0.9255], ["Al", 0.0628, 0.0932, 0.0983], ["O", 0.2503, 0.5944, 0.9745], ["O", 0.7934, 0.4942, 0.0391], ["O", 0.37, 0.086, 0.9116], ["Y", 0.1751, 0.5081, 0.3364], ["O", 0.3993, 0.6655, 0.7654], ["Y", 0.3238, 0.9974, 0.5358], ["Y", 0.0524, 0.7874, 0.773], ["O", 0.7629, 0.7632, 0.0841], ["O", 0.2248, 0.8803, 0.6732], ["O", 0.2355, 0.3171, 0.7771], ["O", 0.2499, 0.8577, 0.4116], ["O", 0.9435, 0.8194, 0.2538], ["O", 0.0578, 0.1933, 0.5717], ["O", 0.1212, 0.6478, 0.4603], ["Y", 0.539, 0.4783, 0.9384], ["Al", 0.7119, 0.446, 0.1584], ["O", 0.1538, 0.1504, 0.9842], ["O", 0.1287, 0.9771, 0.1768], ["O", 0.9383, 0.0172, 0.0479], ["Al", 0.5816, 0.0727, 0.3053], ["O", 0.1862, 0.3344, 0.3977], ["O", 0.0244, 0.2086, 0.19], ["Y", 0.0583, 0.2761, 0.8451], ["O", 0.6461, 0.6051, 0.8447], ["Al", 0.9466, 0.2995, 0.5916], ["Y", 0.2771, 0.7026, 0.5788], ["O", 0.6381, 0.0252, 0.1689], ["Y", 0.7491, 0.2268, 0.8199], ["O", 0.4283, 0.2928, 0.5171], ["O", 0.3536, 0.47, 0.2881], ["O", 0.5788, 0.758, 0.2608], ["Y", 0.4927, 0.586, 0.2263], ["O", 0.6189, 0.7528, 0.6481], ["O", 0.3019, 0.1254, 0.6744], ["Y", 0.2669, 0.5053, 0.7967], ["O", 0.5439, 0.221, 0.2918], ["Y", 0.823, 0.9876, 0.293], ["O", 0.2817, 0.4883, 0.5915], ["O", 0.3536, 0.1507, 0.1595], ["O", 0.9555, 0.3937, 0.4725], ["O", 0.806, 0.3527, 0.2345], ["O", 0.7705, 0.948, 0.6445], ["Y", 0.0797, 0.1775, 0.37], ["Y", 0.5836, 0.8432, 0.0833], ["Y", 0.3456, 0.7584, 0.9518], ["Y", 0.0603, 0.8316, 0.4089], ["O", 0.3894, 0.8643, 0.1048], ["Al", 0.8907, 0.9996, 0.8996], ["O", 0.8969, 0.661, 0.7272], ["O", 0.0052, 0.0496, 0.7951], ["O", 0.8201, 0.2178, 0.6234], ["O", 0.8954, 0.2564, 0.941], ["Y", 0.0154, 0.8352, 0.0688], ["Y", 0.2399, 0.2917, 0.5855], ["O", 0.4561, 0.4296, 0.7648], ["Y", 0.5496, 0.82, 0.4525], ["O", 0.9903, 0.3917, 0.7043]]}, "structure_after_r2scan": {"lattice_angstrom": [[11.379, -0.347, 0.253], [-0.347, 11.515, 0.111], [0.253, 0.111, 11.024]], "sites_fractional": [["O", 0.0058, 0.6667, 0.9864], ["Y", 0.5015, 0.4999, 0.5715], ["O", 0.1469, 0.619, 0.7265], ["O", 0.1741, 0.8683, 0.9352], ["Y", 0.8009, 0.7444, 0.6038], ["Y", 0.3845, 0.3009, 0.3068], ["O", 0.4836, 0.9106, 0.6097], ["Y", 0.0042, 0.5447, 0.6215], ["O", 0.5929, 0.1677, 0.6894], ["O", 0.6041, 0.2905, 0.9095], ["Y", 0.2175, 0.0304, 0.8184], ["O", 0.5446, 0.3882, 0.1444], ["Y", 0.4431, 0.2527, 0.7786], ["O", 0.4892, 0.6481, 0.0566], ["O", 0.9728, 0.0063, 0.4217], ["Al", 0.5484, 0.7032, 0.7744], ["Y", 0.9176, 0.0235, 0.6161], ["Y", 0.3112, 0.9741, 0.2414], ["O", 0.0474, 0.508, 0.1801], ["Y", 0.6296, 0.2209, 0.4984], ["O", 0.4439, 0.6635, 0.4532], ["O", 0.7651, 0.0613, 0.8415], ["Y", 0.9235, 0.3589, 0.1042], ["Al", 0.299, 0.2166, 0.0095], ["O", 0.912, 0.858, 0.8847], ["O", 0.9823, 0.8418, 0.6065], ["O", 0.6628, 0.5424, 0.2988], ["O", 0.544, 0.8329, 0.867], ["O", 0.6747, 0.4023, 0.5432], ["Y", 0.5457, 0.1985, 0.0796], ["Y", 0.6069, 0.98, 0.7401], ["O", 0.4682, 0.9647, 0.3629], ["Al", 0.0965, 0.5557, 0.0299], ["O", 0.8783, 0.6277, 0.4655], ["O", 0.0683, 0.4258, 0.9532], ["O", 0.3635, 0.3517, 0.9611], ["O", 0.2847, 0.119, 0.3967], ["O", 0.7006, 0.0602, 0.3893], ["O", 0.7673, 0.8285, 0.4103], ["Y", 0.7792, 0.7069, 0.2649], ["Y", 0.8064, 0.459, 0.4154], ["Y", 0.815, 0.6543, 0.9322], ["Al", 0.0545, 0.1076, 0.1028], ["O", 0.2403, 0.6004, 0.9859], ["O", 0.7671, 0.4968, 0.0564], ["O", 0.3766, 0.1183, 0.9152], ["Y", 0.153, 0.4922, 0.3399], ["O", 0.3943, 0.6668, 0.7722], ["Y", 0.3317, 0.9852, 0.535], ["Y", 0.0627, 0.7798, 0.7797], ["O", 0.7746, 0.7763, 0.0811], ["O", 0.2213, 0.8824, 0.6836], ["O", 0.2257, 0.3111, 0.7641], ["O", 0.2331, 0.8671, 0.4039], ["O", 0.954, 0.8125, 0.252], ["O", 0.0638, 0.1902, 0.5643], ["O", 0.1286, 0.6366, 0.4711], ["Y", 0.5353, 0.4774, 0.955], ["Al", 0.6845, 0.4386, 0.1841], ["O", 0.1513, 0.1679, 0.9859], ["O", 0.1277, 0.0126, 0.1945], ["O", 0.9332, 0.0195, 0.0558], ["Al", 0.5814, 0.0556, 0.2962], ["O", 0.1971, 0.3201, 0.3825], ["O", 0.0032, 0.2109, 0.2018], ["Y", 0.0488, 0.2739, 0.8439], ["O", 0.6433, 0.6174, 0.8547], ["Al", 0.9514, 0.2867, 0.5722], ["Y", 0.2854, 0.686, 0.5801], ["O", 0.6147, 0.0293, 0.1411], ["Y", 0.7577, 0.2482, 0.7958], ["O", 0.4483, 0.3154, 0.5045], ["O", 0.3353, 0.4857, 0.2794], ["O", 0.5975, 0.7722, 0.2605], ["Y", 0.4782, 0.6112, 0.2522], ["O", 0.609, 0.6913, 0.6236], ["O", 0.3204, 0.1256, 0.6669], ["Y", 0.2765, 0.4929, 0.8124], ["O", 0.5486, 0.2014, 0.2975], ["Y", 0.8429, 0.9793, 0.2956], ["O", 0.2996, 0.4896, 0.5946], ["O", 0.3549, 0.1779, 0.1498], ["O", 0.9798, 0.404, 0.4688], ["O", 0.7831, 0.3507, 0.2537], ["O", 0.7494, 0.9209, 0.6375], ["Y", 0.1036, 0.1502, 0.3615], ["Y", 0.5867, 0.8388, 0.075], ["Y", 0.3419, 0.7597, 0.9535], ["Y", 0.05, 0.809, 0.4216], ["O", 0.3912, 0.8645, 0.1076], ["Al", 0.8931, 0.009, 0.9], ["O", 0.8968, 0.6459, 0.741], ["O", 0.014, 0.0688, 0.7992], ["O", 0.8206, 0.1993, 0.5838], ["O", 0.8786, 0.2547, 0.9486], ["Y", 0.0114, 0.841, 0.0634], ["Y", 0.2558, 0.2847, 0.5706], ["O", 0.472, 0.4444, 0.761], ["Y", 0.5704, 0.8238, 0.4595], ["O", 0.9432, 0.3634, 0.7088]]}, "run_times": ["r²SCAN and HSE06 on the channel's crystal in our DFT code (8 atoms): 26 s on 16 vCPUs (Intel Xeon).", "melt, quench and vibrations of the glass with PET-MAD, 6 runs (100 atoms): 1,628 to 1,835 s each on 4 vCPUs (AMD EPYC, Intel Xeon).", "r²SCAN relaxation of the glass in our DFT code, 6 runs (100 atoms): 88 to 340 s each on 16 vCPUs (AMD EPYC, Intel Xeon).", "levels of the glass in our DFT code, once with HSE06 and twice with dielectric-dependent PBE0, 6 runs (100 atoms): 212 to 380 s each on 16 vCPUs (AMD EPYC, Intel Xeon).", "melt and quench of the insulator on the channel with PET-MAD, 10 runs (219 atoms): 498 to 783 s each on 16 vCPUs (Intel Xeon).", "r²SCAN relaxation of the stack in our DFT code, 10 runs (219 atoms): 92 to 165 s each on 16 vCPUs (AMD EPYC, Intel Xeon)."]}